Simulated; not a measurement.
{"film": "amorphous In–Zn oxide (In:Zn = 1:3)", "defect": "two H in an oxygen vacancy", "series": "Pairs of H in oxygen vacancies in amorphous In–Zn oxide (In:Zn = 1:3), from site to site", "method": "Plane-wave PAW DFT in our DFT code, at the one k-point (¼, ¼, ¼) and at the film's own fixed lattice. r²SCAN found the structures, with the middle of a smooth cutoff at 330 eV in the searches and then at 540 eV. HSE06, DD-PBE0 and HISS are single points at those structures, at 510 eV. DD-PBE0 has 1/ε∞ = 0.252 of exact exchange, by the film's calculated ε∞, and HISS is a double range-separated hybrid. An even number of electrons was relaxed without spin, and then tested for a lower magnetic state in r²SCAN, but in the hybrids only at saddles with a narrow gap. \"HSE06, relaxed\" is no single point, but has each structure converged again in HSE06. At each charge DFT relaxed starting structures about the site, and for a full shell that stayed there a learned potential proposed more. The lowest form at the site was taken, which needn't be the lowest in the cell. Where hops were searched, it then settled, step by step, into any lower minimum that it reaches with its electrons kept, either over less than 0.2 eV or, if that minimum is no hop away, by a way no higher than its lowest hop. Values are for the settled form unless they say otherwise. At charge 0 only forms with both H on metals were searched, and others may lie lower. At +2, which was searched less widely, the pair is H₂, or one H on metal with a hydroxyl near it. A formation energy has the Fermi level at the conduction edge, counts O from ½O₂ and H from ½H₂ at rest, and has Kumagai and Oba's correction for a charge's images. A level (q/q′) is the Fermi level at which those charges tie. Levels are counted from the same method's conduction edge in the perfect cell, with its atoms at rest, so a negative one is in the gap and a positive one in the band. That edge is at Γ, from a 2×2×2 mesh. Electrons that spread over more than a quarter of the atoms are the band's, and give no value. Atoms' shares and charges, lengths and harmonic wavenumbers are r²SCAN's. A free energy adds the ideal gas and three modes for each atom that comes or goes, and no other change in the film's vibrations or edges. To see whether the glass itself had relaxed, each full shell's form was undone, with any missing O put back in the best of up to 25 holes. A form one hop away wasn't, and may include such a gain. It's the end of one of the lowest few hops, and others may end lower. In, Ga and Zn count as bonded to O within 2.65, 2.35 and 2.5 Å, and to H within 2.45, 2.2 and 2.25. A bond to O is broken or made if it passes that by 0.15 Å on both sides. Coordinates are in Å from the O, the vacant site, the H or the middle of two H.", "film's_making": "The film is modelled by 7 cubic, periodic and stoichiometric cells of 153 atoms, with no surface and no hydrogen of their own. A learned potential cooled each from a melt, at 30 K/ps from 1,900 to 700 K, at no pressure. Most compositions were cooled more slowly, but those like this one then tend to crystallise. 3 more of this film's cells were dropped for beginning to crystallise. r²SCAN relaxed the cells to zero pressure, though a cube keeps a shear stress of about 1 GPa, and aged them: it put a vacancy (neutral, and +2) or a proton at each O, or a hydride beside each metal atom, relaxed, undid that and relaxed again, and kept any form that was over 0.04 eV lower with no O–O or metal–metal bond. A wider search can still find lower ones. A sputtered or ALD film isn't made so, and its structure may differ.", "known_errors": "At 34 sites r²SCAN's search was repeated with twice the effort and another seed. Of their 60 forms, 49 kept their energy within 0.05 eV. Seven came out lower, by up to 0.4 eV (about 30% of r²SCAN's gap), and four higher, by up to 0.75. Forms in five compositions were relaxed again in cells eight times as large, in r²SCAN at the lower cutoff and with no new search. Some bare vacancies then gave their electrons to the band, and fell by 0.4 to 1.5 eV (30% of r²SCAN's gap or more), so the small cell can hold forms that a film wouldn't. They were all three neutral ones whose filled level lay within 0.3 eV of the conduction edge, three of 13 from there to 0.7, and seven of nine at +1 within 0.6, but none of 13 deeper forms. With electrons kept at the defect, 39 levels moved by 0.05 eV (root mean square; 4% of that gap), and 81 formation energies by 0.06, but 20 others, in which more than five atoms move over 0.5 Å, by 0.18 (15%). At the same structures, 16 r²SCAN levels differed in VASP by 0.04 eV, and 40 formation energies by 0.07 (root mean squares; 3 and 5% of the gap). From each method's conduction edge, 29 levels lay on average 0.57 eV higher in r²SCAN than in the RPA with G₀W₀'s edge, and 0.40 higher in HSE06 (19 and 14% of G₀W₀'s gap). DD-PBE0's and HISS's differed from the RPA's by 2 and 5% of it (root mean squares), though their gaps are 17% wider.", "lab_check": "We found no measured thermodynamic level or formation energy of this defect in an amorphous film, so those and their trends with composition are unchecked. HSE06's gap of amorphous InGaZnO₄ is 21% under measured ones, and DD-PBE0's and HISS's are 8 to 9% over.", "cell": {"atoms": "In18 Zn54 O81", "side_Å": 12.36, "film's_density_g/cm³": 6.03}, "site": "cell 4, site 100 (InZn3), an O that was chosen at random, apart from its cell's others", "that_O_in_the_perfect_film": {"its_metals_(and_how_many_O_each_has)": "Zn at 1.97 Å (4 O), Zn at 1.99 Å (4 O), Zn at 2.06 Å (5 O), In at 2.22 Å (6 O)", "Bader_charge_e": -1.27, "electron's_potential_energy_over_the_mean_at_O_eV": -0.15, "atoms_within_3.5_Å_xyz": "O 0.00 0.00 0.00; Zn -1.91 -0.15 0.47; Zn 0.48 -1.93 -0.04; Zn 1.38 1.40 0.61; In 0.50 0.36 -2.13; O 1.71 -1.40 -1.64; O 2.06 1.71 -1.40; O 0.77 1.43 2.60; O -2.48 1.71 0.79; O -1.26 1.83 -2.21; Zn -1.18 1.91 2.30; O -3.00 -0.60 -1.13; O -0.17 -1.72 2.78; O -0.83 -3.15 -0.78"}, "cell's_gap_eV": {"r²SCAN": 1.01, "HSE06": 2.14, "DD-PBE0": 2.85, "HISS": 3.04, "HSE06, relaxed": 2.18}, "calculated_static_permittivity_in_the_correction": 13.3, "charges": [{"charge": "+2", "starting_structures": "31, of which 1 went to another place or bonding", "hydrogen_is": "one H on metal and a hydroxyl", "hydrogen": [{"nearest_O_Å": 2.838, "its_metals": "Zn at 1.67 Å (3 O), Zn at 1.81 Å (3 O)", "other_H_Å": 2.683, "Bader_charge_e": -0.45}, {"nearest_O_Å": 0.972, "next_O_Å": 2.11, "between_those_O_Å": 3.04, "nearest_O's_metals": "Zn at 2.12 Å (5 O), Zn at 2.14 Å (4 O), In at 2.25 Å (5 O)", "other_H_Å": 2.683, "Bader_charge_e": 0.57}], "from_the_chosen_site_Å": 1.45, "film's_change": {"furthest_move": "Zn by 0.94 Å", "move_over_0.5_Å": "1 Zn", "bonds_broken": "1 Zn–O", "bonds_made": "1 Zn–O"}, "atoms_within_3.5_Å_xyz": "H -0.57 0.83 0.89; H 0.57 -0.83 -0.89; O 1.30 -0.19 -0.98; Zn -0.28 -0.88 1.39; O -1.08 -1.87 -0.10; In 0.28 1.69 -1.67; Zn -2.22 1.07 1.08; O 1.49 -1.78 1.60; O -0.93 0.27 -2.75; Zn 2.70 -1.29 0.21; O 1.67 2.81 -0.54; In -1.10 -2.01 -2.43; O -3.29 0.63 -0.49; O -0.42 -0.55 3.37; Zn 1.38 2.89 1.35", "H's_wavenumbers_cm⁻¹": [3603, 1360, 976, 962, 782, 611], "formation_energy_eV": {"r²SCAN": 2.13, "HSE06": 2.35, "DD-PBE0": 2.97, "HISS": 3.27, "HSE06, relaxed": 2.38}, "of_which_the_images'_correction_in_r²SCAN_eV": 0.45, "to_add_for_a_free_energy_eV": {"for its O, against 0.2 bar of O₂": {"100 °C": -0.39}, "for its H, against 0.05 bar of H₂": {"100 °C": 0.75}, "note": "Those two gases can't be in equilibrium together. In H₂, water sets a far lower potential for O, which wasn't calculated."}}, {"charge": "+1", "starting_structures": "2, of which 1 trapped their charge elsewhere in the film and 1 gave electrons to the conduction band", "no_form": "r²SCAN found none here, and the hybrids weren't tried."}, {"charge": "0", "starting_structures": "39", "hydrogen_is": "two H on metals", "hydrogen": [{"nearest_O_Å": 2.603, "its_metals": "Zn at 1.62 Å (4 O), In at 1.96 Å (5 O)", "other_H_Å": 2.184, "Bader_charge_e": -0.44}, {"nearest_O_Å": 2.647, "its_metals": "Zn at 1.64 Å (3 O), Zn at 1.65 Å (3 O)", "other_H_Å": 2.184, "Bader_charge_e": -0.41}], "from_the_chosen_site_Å": 0.26, "film's_change": {"furthest_move": "O by 0.46 Å"}, "atoms_within_3.5_Å_xyz": "H 0.38 0.88 -0.53; H -0.38 -0.88 0.53; Zn -1.92 -0.34 0.31; Zn 0.41 -2.05 -0.33; Zn 1.58 1.55 0.34; In 0.62 0.49 -2.43; O 1.62 -1.32 -1.77; O 0.83 1.39 2.31; O -2.39 1.58 0.51; Zn -1.11 1.84 2.02; O -2.94 -0.68 -1.35; O -1.21 1.82 -2.50; Zn 0.57 -0.21 3.41", "H's_wavenumbers_cm⁻¹": [1646, 1519, 1111, 988, 686, 533], "formation_energy_eV": {"r²SCAN": 3.87, "HSE06": 3.75, "DD-PBE0": 3.75, "HISS": 3.86, "HSE06, relaxed": 3.75}, "to_add_for_a_free_energy_eV": {"for its O, against 0.2 bar of O₂": {"100 °C": -0.39}, "for its H, against 0.05 bar of H₂": {"100 °C": 0.63, "250 °C": 0.87}, "note": "Those two gases can't be in equilibrium together. In H₂, water sets a far lower potential for O, which wasn't calculated."}}], "level_(+2/0)_from_the_conduction_edge_eV": {"r²SCAN": 0.87, "HSE06": 0.7, "DD-PBE0": 0.39, "HISS": 0.3, "HSE06, relaxed": 0.68}, "stable_charge_at_the_conduction_edge,_before_any_hop": {"r²SCAN": "+2", "HSE06": "+2", "DD-PBE0": "+2", "HISS": "+2", "HSE06, relaxed": "+2"}, "those_methods_agree_on_it": true, "formation_energy_of_this_site's_vacancy_with_no_H,_before_any_settling_elsewhere,_by_charge_eV": {"+2": {"r²SCAN": 3.22, "HSE06": 3.37, "DD-PBE0": 4.01, "HISS": 4.41, "HSE06, relaxed": 3.42}, "0": {"r²SCAN": 4.05, "HSE06": 3.85, "DD-PBE0": 3.87, "HISS": 4.3, "HSE06, relaxed": 3.84}}, "energy_of_filling_it_from_H₂,_for_each_H,_with_electrons_at_the_conduction_edge_eV": {"from charge 0 to 0": {"r²SCAN": -0.09, "HSE06": -0.05, "DD-PBE0": -0.06, "HISS": -0.22, "HSE06, relaxed": -0.04}, "from charge +2 to 0": {"r²SCAN": 0.32, "HSE06": 0.19, "DD-PBE0": -0.13, "HISS": -0.28, "HSE06, relaxed": 0.17}}, "note_on_the_runs": "A run of rough relaxations has up to four, with the time of all and the steps of the longest.", "run_times": ["rough r²SCAN relaxations of a search, in our DFT code, 22 runs (153 to 154 atoms): 46 to 493 s each on 8 vCPUs (AMD EPYC).", "relaxations with a learned potential, and not DFT, 2 runs (154 atoms): 3 s each on one shared H100.", "r²SCAN relaxation and single point, in our DFT code, 2 runs (154 atoms): 132 to 205 s each on 8 vCPUs (AMD EPYC).", "single points in HSE06, DD-PBE0, HISS, with the search for lower states, in our DFT code, 3 runs (153 to 154 atoms): 33 to 40 s each on one H200.", "HSE06 relaxation and single point, in our DFT code, 3 runs (153 to 154 atoms): 17 to 24 s each on one H200.", "r²SCAN force constants by finite differences, in our DFT code, 3 runs (153 to 154 atoms): 129 to 339 s each on 8 vCPUs (AMD EPYC).", "the molecule O₂ in each method, in our DFT code (2 atoms): 72 s on one H200.", "the molecule H₂ in each method, in our DFT code (2 atoms): 55 s on one H200.", "rough r²SCAN relaxations of a search, in our DFT code (153 atoms): 7 s on one H200.", "r²SCAN relaxation and single point, in our DFT code (153 atoms): 16 s on one H200.", "single points in r²SCAN, HSE06, DD-PBE0, HISS, with the search for lower states, in our DFT code (153 atoms): 109 s on one H200.", "single points in HSE06, with the search for lower states, in our DFT code (153 atoms): 31 s on one H200."]}